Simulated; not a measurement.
{"series": "Scattering at the faces of VSi2 (C40), flat and bare", "what_changes": "the face", "about": "These values are gathered from the members' own records, and the series may have further members that aren't given here. A pair of members is compared in the methods that have both. The methods disagree on it if two put it in opposite orders, each by more than any stated margin, and it's otherwise too close to tell if one is within that margin. Signs are counted likewise. A percentage is null where the mean size is within the margin. Agreement between methods doesn't show that they're right.", "quantities": [{"quantity": "drift_lost", "methods_and_checks": ["Plane-wave PAW DFT in the DFT code gave the probabilities with which the face reflects each Bloch state at the Fermi level of a half-infinite crystal into each other one. Boltzmann's equation then gave what that costs a current along the face, with the crystal's own band velocities and one mean free path for all states. Nothing is fitted. Each face is flat, and was relaxed in r²SCAN in its smallest repeat. All methods share those structures. Faces and their endings were chosen by their geometry, and not by their energies. drift_lost is 0 for a face that keeps every electron's velocity along it, and 1 for a diffuse one, and it passes 1 where electrons are turned back. One minus it is the specularity that gives a thick film the same resistivity under Fuchs' boundary condition on this crystal's own Fermi surface. That isn't the one that the free-electron formula would fit, nor the share that keeps its wavevector. The added resistivity times the thickness is for one such face on a film that is much thicker than the mean free path, and doesn't depend on that path. Both are means over the current's directions in the face, unless one is named. A point defect's cross-section is the rise in drift_lost over the flat bare face's, times the area for each defect. The atoms are frozen. Left out are roughness on scales beyond the cell, any conduction by surface states or by a covering layer itself, collisions while an electron lingers at the face, and a thin film's own quantised bands. This method missed its lab check. The main method differed from 14 measured rises in resistivity of thin single-crystal films, of 6 elemental metals, by a factor of 1.8 on average (all too low), with a guessed roughness or cover and the other face diffuse. In the one magnet it was over fourfold too low. It differed from 12 measured effects of covering or roughening a face by a factor of 2.0 on average, and on differences between one metal's covers did hardly better than predicting none. Nearly all of those measurements are from one laboratory. No compound has a firm check. Earlier calculations of scattering at faces missed too. For adsorbates in eight small cells, a cutoff of 570 eV, a thicker slab and a denser self-consistent mesh each moved drift_lost by at most 1.5%, four times the summed k-points by at most 3% (but one bare face's by 7%), and a deeper and finer relaxation by at most 6%. Cells 1.5 times as wide moved it by at most 3% for four rough faces and by +13% for an oxidised one, and raised four lone adsorbates' cross-sections by 0 to 23%. A smearing of 0.2 eV can itself change a face's reflections. Quantum wave packets, in tight-binding models fitted to DFT, were run on wide unrelaxed films 4 to 10 nm thick, with a lifetime of 15 fs. Their rise over the bulk's resistivity was the following multiple of this model's for the same finite film: 1.07 to 1.4 for rough Cu(111) and Cu(100), 1.4 to 1.6 for rough Rh(111), 1.6 to 2.4 for rough Mo(100), 0.8 to 0.9 for flat Cu(111), 1.2 to 1.3 for flat Rh(111), and 1.6 to 1.9 for flat Mo(100). On flat Cu(100) they gave a rise of 2 to 4%, where this model gives under 0.5%."], "members": [{"member": "VSi2(0001)"}, {"member": "VSi2(10-10), ending in Si that lies 0.64 Å above the next layer, of Si (cut 1)", "note": "Its values are averaged over the thermal window at 300 K, and aren't the Fermi level's alone. With one lifetime in place of one path, its drift_lost in r²SCAN is 0.30.", "r²SCAN": 0.327, "PBEsol": 0.323, "LAK": 0.326}, {"member": "VSi2(10-10), ending in V that lies 0.64 Å above the next layer, of Si", "note": "Its values are averaged over the thermal window at 300 K, and aren't the Fermi level's alone. With one lifetime in place of one path, its drift_lost in r²SCAN is 0.32.", "r²SCAN": 0.424, "PBEsol": 0.394, "LAK": 0.427}, {"member": "VSi2(10-11), ending in Si that lies 0.52 Å above the next layer, of Si and V", "r²SCAN": 0.58, "PBEsol": 0.564, "LAK": 0.633}, {"member": "VSi2(10-11), ending in Si that lies 0.60 Å above the next layer, of Si", "r²SCAN": 0.513, "PBEsol": 0.517, "LAK": 0.576}]}, {"quantity": "one face's added resistivity times the film's thickness, in µΩ cm nm", "methods_and_checks": ["Plane-wave PAW DFT in the DFT code gave the probabilities with which the face reflects each Bloch state at the Fermi level of a half-infinite crystal into each other one. Boltzmann's equation then gave what that costs a current along the face, with the crystal's own band velocities and one mean free path for all states. Nothing is fitted. Each face is flat, and was relaxed in r²SCAN in its smallest repeat. All methods share those structures. Faces and their endings were chosen by their geometry, and not by their energies. drift_lost is 0 for a face that keeps every electron's velocity along it, and 1 for a diffuse one, and it passes 1 where electrons are turned back. One minus it is the specularity that gives a thick film the same resistivity under Fuchs' boundary condition on this crystal's own Fermi surface. That isn't the one that the free-electron formula would fit, nor the share that keeps its wavevector. The added resistivity times the thickness is for one such face on a film that is much thicker than the mean free path, and doesn't depend on that path. Both are means over the current's directions in the face, unless one is named. A point defect's cross-section is the rise in drift_lost over the flat bare face's, times the area for each defect. The atoms are frozen. Left out are roughness on scales beyond the cell, any conduction by surface states or by a covering layer itself, collisions while an electron lingers at the face, and a thin film's own quantised bands. This method missed its lab check. The main method differed from 14 measured rises in resistivity of thin single-crystal films, of 6 elemental metals, by a factor of 1.8 on average (all too low), with a guessed roughness or cover and the other face diffuse. In the one magnet it was over fourfold too low. It differed from 12 measured effects of covering or roughening a face by a factor of 2.0 on average, and on differences between one metal's covers did hardly better than predicting none. Nearly all of those measurements are from one laboratory. No compound has a firm check. Earlier calculations of scattering at faces missed too. For adsorbates in eight small cells, a cutoff of 570 eV, a thicker slab and a denser self-consistent mesh each moved drift_lost by at most 1.5%, four times the summed k-points by at most 3% (but one bare face's by 7%), and a deeper and finer relaxation by at most 6%. Cells 1.5 times as wide moved it by at most 3% for four rough faces and by +13% for an oxidised one, and raised four lone adsorbates' cross-sections by 0 to 23%. A smearing of 0.2 eV can itself change a face's reflections. Quantum wave packets, in tight-binding models fitted to DFT, were run on wide unrelaxed films 4 to 10 nm thick, with a lifetime of 15 fs. Their rise over the bulk's resistivity was the following multiple of this model's for the same finite film: 1.07 to 1.4 for rough Cu(111) and Cu(100), 1.4 to 1.6 for rough Rh(111), 1.6 to 2.4 for rough Mo(100), 0.8 to 0.9 for flat Cu(111), 1.2 to 1.3 for flat Rh(111), and 1.6 to 1.9 for flat Mo(100). On flat Cu(100) they gave a rise of 2 to 4%, where this model gives under 0.5%."], "members": [{"member": "VSi2(0001)"}, {"member": "VSi2(10-10), ending in Si that lies 0.64 Å above the next layer, of Si (cut 1)", "note": "Its values are averaged over the thermal window at 300 K, and aren't the Fermi level's alone. With one lifetime in place of one path, its drift_lost in r²SCAN is 0.30.", "r²SCAN": 9.37, "PBEsol": 8.73, "LAK": 9.56}, {"member": "VSi2(10-10), ending in V that lies 0.64 Å above the next layer, of Si", "note": "Its values are averaged over the thermal window at 300 K, and aren't the Fermi level's alone. With one lifetime in place of one path, its drift_lost in r²SCAN is 0.32.", "r²SCAN": 12.13, "PBEsol": 10.67, "LAK": 12.51}, {"member": "VSi2(10-11), ending in Si that lies 0.52 Å above the next layer, of Si and V", "r²SCAN": 20.63, "PBEsol": 18.86, "LAK": 23.18}, {"member": "VSi2(10-11), ending in Si that lies 0.60 Å above the next layer, of Si", "r²SCAN": 18.23, "PBEsol": 17.29, "LAK": 21.1}]}]}